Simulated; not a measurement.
{"formula": "InGa5Sn", "space_group": "P4/mmm", "property": "plasma frequency and Fermi velocity", "method": {"name": "r²SCAN", "program": "The DFT code and BoltzTraP2 26.3.1", "known_error": "In our tests on 28 metals, its plasma frequencies missed the measured ones by 13% in the median and were mostly too high, most of all in the magnets Fe and FeSn, at 1.7 and 2.6 times the measured."}, "notes": ["BoltzTraP2 interpolated the bands from 2176 irreducible k-points. The sums over the Fermi surface are at 300 K, without spin–orbit coupling. The plasma frequency is Drude's, unscreened. All electrons are taken to have one mean free path λ, which isn't calculated. Correlations that make electrons heavier are left out.", "The remaining notes are on the crystal's structure and ground state.", "r²SCAN puts grey tin, the reference for Sn, about 0.1 eV per atom too far below white tin, the metal (against the real difference in Mehl et al., arXiv:2010.07168). So a metal's formation energy can be about 0.1 eV too high for each Sn atom, as our fit to measured intermetallics also finds, with a wide scatter. That changes its energy above the hull only where elemental Sn is a competing phase."], "structure": {"cell": {"a": 4.048, "c": 9.131}, "sites": [["In", "1a", 0, 0, 0], ["Ga", "1c", 0.5, 0.5, 0], ["Ga", "4i", 0, 0.5, 0.2631], ["Sn", "1d", 0.5, 0.5, 0.5]], "relaxed_in": "r²SCAN", "starting_structure": "a calculated one from the Alexandria database"}, "values": {"plasma_frequency_eV": 8.73, "rms_fermi_velocity_1e5_m_per_s": 12.4, "resistivity_times_mean_free_path_1e-16_ohm_m2": 8.38, "lowest_plasma_frequency_eV": 8.65, "highest_plasma_frequency_eV": 8.77, "resistivity_times_mean_free_path_along_best_axis_1e-16_ohm_m2": 8.34, "resistivity_times_mean_free_path_along_worst_axis_1e-16_ohm_m2": 8.45}, "ground_state": {"method": "r²SCAN", "program": "dft", "energy_above_hull_meV_per_atom": 169, "magnetic_order": "none"}, "notes_on_the_results": {"notes": ["The plasma frequency is 8.77 eV in the ab plane and 8.65 along c, with a root mean square of 8.73. On their own k-mesh, these sums have 0.41 states per eV and atom at the Fermi level.", "The resistivity times λ is 8.34 × 10⁻¹⁶ Ω m² in the ab plane and 8.45 along c, with a harmonic mean of 8.38."]}, "run_times": {"this_property": ["r²SCAN single point with band energies, 2 runs (7 atoms, 294 k-points): 20 s (bands at 60 k-points) and 22 s (bands at 135 k-points) on 4 vCPUs (Intel Xeon).", "r²SCAN single point with band energies, 7 runs (7 atoms, 294 k-points): from 6 s (bands at 320 k-points) to 27 s (bands at 2,176 k-points) on 16 vCPUs, summing to 79 s.", "BoltzTraP2, band interpolation and Boltzmann transport, 5 runs (7 atoms, 7 bands): from 16 s (60 irreducible k-points) to 56 s (2,176 irreducible k-points) on 4 vCPUs (AMD EPYC), summing to 2.3 min.", "Together these used 33 vCPU-minutes."]}}